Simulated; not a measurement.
{"material": "amorphous Ga₂₃La₂₂Te₅₅ oxide", "nominal_atomic_percent": {"Ga": 8.29, "La": 7.93, "O": 63.96, "Te": 19.82}, "how_its_cells_were_made": "The learned potential PET-MAD-S 1.6 cooled 6 melts of about 99 atoms (starting temperature 3300 to 3900 K) at 73 to 86 K/ps, with its pressure corrected to DFT's, to 45% of their starting temperature, and then to 300 K in a few ps. VASP, in r²SCAN+rVV10 without spin, then relaxed each glass's atoms and volume at 0 K. Springs kept the hot anions from pairing. So fast a quench leaves more disorder than a real glass has, and the composition may really crystallise or unmix.", "cell": "Number 5 of 6. One cell's values scatter about the glass's.", "atoms_in_the_cell": {"Ga": 8, "La": 8, "O": 62, "Te": 19}, "structure": {"method": "A learned potential's quench, last relaxed in r²SCAN+rVV10 by our DFT code.", "cubic_cell_side_angstrom": 11.517, "positions_angstrom": {"Ga": [[7.29, 4.26, 9.69], [4.82, 10.55, 9.83], [1.64, 11.18, 9.14], [7.4, 8.72, 9.42], [4.62, 7.76, 7.91], [5.59, 6.72, 10.79], [4.76, 4.44, 2.5], [2.93, 6.76, 3.23]], "La": [[1.03, 8.46, 6.33], [8.55, 0.55, 8.51], [2.88, 8.24, 11.52], [6.73, 7.64, 2.21], [2.99, 4.97, 9.4], [1.81, 2.87, 1.5], [10.59, 5.89, 8.03], [1.29, 10.31, 2.62]], "O": [[3.02, 10.22, 9.85], [4.34, 2.76, 9.36], [9.55, 2.4, 7.32], [1.72, 10.73, 7.31], [5.73, 5.07, 9.98], [4.79, 7.17, 0.86], [2.55, 0.93, 3.03], [5.53, 4.15, 4.16], [8.05, 10.34, 10.25], [8.36, 7.59, 8.2], [2.47, 10.01, 4.83], [0.38, 4.32, 5.98], [11.45, 4.19, 0.82], [8.18, 3.87, 11.24], [7.94, 9.97, 7.75], [2.68, 1.1, 5.84], [4.03, 5.94, 7.11], [9.75, 2.55, 4.53], [2.58, 3.51, 7.44], [4.96, 0.57, 4.46], [5.61, 9.11, 8.94], [9.43, 4.84, 5.88], [6.9, 1.12, 6.49], [2.04, 7.95, 2.22], [1.63, 6.1, 11.07], [3.38, 3.78, 11.42], [0.08, 8.13, 8.57], [3.33, 10.16, 1.46], [5.6, 10.31, 11.51], [0.56, 8.91, 11.36], [0.45, 3.98, 8.96], [8.39, 4.73, 8.28], [3.93, 0.97, 11.42], [9.89, 10.87, 0.68], [3.37, 8.73, 6.97], [6.94, 2.64, 8.65], [6.52, 10.02, 5.46], [3.03, 5.02, 2.6], [1.48, 6.18, 7.38], [4.53, 2.69, 1.93], [5.97, 9.85, 2.53], [8.77, 6.05, 1.55], [1.98, 6.76, 4.86], [7.49, 0.63, 0.92], [1.77, 1.49, 9.19], [11.46, 9.08, 4.15], [5.66, 0.38, 8.87], [6.11, 7.67, 6.7], [9.12, 11.48, 5.57], [10.32, 7.47, 5.86], [7.38, 6.34, 4.16], [10.45, 6.23, 10.39], [10.83, 0.25, 3.23], [8.77, 8.67, 3.43], [0.76, 2.99, 3.68], [4.78, 6.81, 3.88], [7.15, 7.67, 10.93], [6.25, 5.04, 1.5], [4.09, 7.11, 9.61], [0.53, 1.01, 0.65], [9.81, 1.42, 10.27], [11.36, 10.74, 9.34]], "Te": [[3.53, 1.84, 4.34], [8.05, 4.37, 1.54], [7.97, 10.4, 0.63], [10.94, 4.13, 4.37], [10.67, 0.85, 4.95], [10.19, 1.29, 0.56], [5.27, 1.96, 7.95], [0.96, 2.57, 7.86], [4.91, 11.14, 1.62], [4.85, 2.59, 11.43], [2.5, 5.26, 6.07], [3.39, 10.62, 6.33], [11.46, 6.04, 0.42], [7.01, 0.17, 4.85], [5.89, 5.79, 5.11], [10.81, 9.05, 10.01], [10.23, 7.66, 3.95], [7.82, 8.53, 6.54], [8.28, 3.61, 6.71]]}}, "density": {"method": "The volume that VASP's r²SCAN+rVV10 gave after the learned potential's quench.", "known_error": "It was 4% from the measured density (root mean square) in 45 oxide glasses and dense films.", "g_per_cm3": 5.53}, "thermal_conductivity": {"method": "Calculated by the harmonic theory of Allen and Feldman, in r²SCAN+rVV10 without spin, by our plane-wave PAW DFT code. That relaxed the cell's atoms again at its volume, to 0.003 eV/Å, and found its force constants by perturbation theory, at 500 eV and Γ. They were interpolated to 4×4×4 wavevectors, with the long-ranged forces of the Born charges. A mode's diffusivity sums its couplings to the others by the heat flux, and we gave that sum's delta function a Gaussian's standard deviation of 0.92 meV, which is four spacings of the lower half of the modes. The modes have Bose–Einstein statistics, and the structure is frozen at every temperature. Anharmonicity, the long free paths of sound waves, any electrons' heat and a film's interfaces are left out.", "known_error": "It usually reads low, and it failed its check on films. For about 55 bulk oxide glasses at room temperature, it gave a median 0.8 of the measured value, and 0.65 to 1.1 for eight in ten. About a quarter of those were measured as diffusivities, which we multiplied by our own heat capacities. For 19 oxide and nitride films the median was 0.8 too, but that range was 0.5 to 1.6, and it predicted the changes between one laboratory's films no better than assuming none. In–Zn and In–Ga–Zn oxides read 0.45 to 0.75, and no oxide of Hf or Zr could be checked. Other temperatures are nearly unchecked, and the cold values can be much lower still, as Si₃N₄'s was at 100 K.", "at_300_k_w_per_m_k": 0.493, "along_x_y_and_z_at_300_k_w_per_m_k": [0.459, 0.52, 0.501], "by_temperature_w_per_m_k": {"100 K": 0.307, "150 K": 0.383, "200 K": 0.433, "250 K": 0.468, "300 K": 0.493, "400 K": 0.526, "500 K": 0.544, "600 K": 0.556}}, "dielectric_response": {"method": "Perturbation theory in r²SCAN+rVV10 by our DFT code, on a shifted 2×2×2 mesh, with the ions' part from the harmonic modes at Γ. One soft mode can dominate that part in a cell.", "known_error": "These weren't themselves checked against measurements. In 356 oxide cells both constants were a median 2% above those of a method in VASP, whose static constant erred by about 25% against measured oxides. That one was 1.6 to 1.8 times too high for five of nine films with much La or Zr, and only 0.4 to 0.6 of the four highest measured constants, those of Nb₂O₅, SrTa₂O₆, LaLuO₃ and a bismuth borate.", "electronic_dielectric_constant": 4.03, "static_dielectric_constant": 15.5, "mean_born_charges_e": {"Ga": 3.02, "La": 4.35, "O": -2.07, "Te": 3.66}}, "run_times": ["r²SCAN+rVV10 relaxation, perturbation theory with a field and Allen–Feldman sums in our DFT code (97 atoms): 755 s on 16 vCPUs (AMD EPYC)."]}